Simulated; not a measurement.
{"formula": "Ta3C2", "space_group": "P-3m1", "property": "orbital make-up of the electronic states", "method": {"name": "r²SCAN, with Löwdin's projections of the states", "program": "our DFT code", "known_error": "In our tests on 61 crystals, our DFT code and VASP agreed within 0.05 eV on a centre and 1 point on a share nine times in ten, but another choice of orbitals often changes a share by 10 to 60% of itself, and typically moves a centre by 0.1 eV, or by 0.3 for an early metal's d and 0.7 for a metal's p."}, "notes": ["Our DFT code projects the states on free atoms' orbitals, made orthogonal by Löwdin's method, and our own script averages over energy, so counts and shares are approximate.", "A shell's centre is the mean energy of the middle 80% of its filled states, over all its element's atoms, and its marks are the means around their 10% and 90% points. Its count includes its share of the bonds, so a formally empty shell has one too.", "Energies are from the Fermi level, and states are counted down to −17 eV. A shell may have gaps between its marks, so its centre is a mean and needn't be a level. Weight in a distant band can pull a mark far out, and the centre too.", "Densities of states are of both spins, and are converged to about 5%, except beside narrow peaks and in dips. Those at the Fermi level are averaged over about 0.1 eV, so beside a steep edge they take in its tail.", "The rest of the states lies in shells that aren't named, such as most elements' outer s, or in no orbital, as between the atoms. Most metals' empty p shells aren't projected on, so their neighbours' counts and shares take in part of that weight.", "These states are calculated without spin–orbit coupling, which would split Ta 5d."], "caution": "The crystal's structure or ground state is in some doubt; see the notes after the results.", "values": {"filled_shells": {"Ta 5d": {"electrons_per_atom": 3.8, "centre_eV": -3.58, "lower_mark_eV": null, "upper_mark_eV": -0.5}, "C 2p": {"electrons_per_atom": 3.3, "centre_eV": -5.05, "lower_mark_eV": -7.0, "upper_mark_eV": -2.8}}, "states_at_the_fermi_level_per_eV_per_atom": 0.48, "mean_states_per_eV_per_atom_in_ranges_from_the_fermi_level": {"−1.5 to 0 eV": 0.44, "−0.3 to 0 eV": 0.55, "0 to 0.3 eV": 0.44, "0 to 1.5 eV": 0.34}, "shares_at_the_fermi_level_percent": {"Ta 5d": 83, "C 2p": 12, "the rest": 5}, "states_at_the_fermi_level_per_eV_per_atom_of_its_element": {"Ta 5d": 0.66, "C 2p": 0.15}}, "structure": {"cell": {"a": 3.131, "c": 7.544}, "sites": [["Ta", "1a", 0, 0, 0], ["Ta", "2d", "1/3", "2/3", 0.3315], ["C", "2d", "1/3", "2/3", 0.8256]], "relaxed_in": "r²SCAN", "starting_structure": "a calculated one from the Alexandria database"}, "ground_state": {"method": "r²SCAN", "program": "our DFT code", "energy_above_hull_meV_per_atom": 99, "magnetic_order": "none"}, "notes_on_the_results": {"notes": ["Part of Ta 5d lies far down, among the s bands, which pull its lower mark down to −9.1 eV, so that isn't given as a value.", "Within 1.5 eV of the Fermi level the density of states, per eV and atom and averaged over about 0.1 eV, is highest (0.57) at −0.20 eV. It stays above half of that from −1.28 to +0.83 eV. Within 1.5 eV of the Fermi level it is lowest (0.23) at −1.40 eV.", "The remaining notes are on the crystal's structure and ground state.", "Another structure of this formula, one from Alexandria in space group R-3m, lies 96 meV per atom below the crystal."]}, "run_times": {"this_property": ["Our DFT code, r²SCAN single point with density of states (5 atoms, 845 k-points, 5,184-point k-mesh for the density of states): 16 s on 4 vCPUs (AMD EPYC)."]}}